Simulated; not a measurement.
{"material": "amorphous Al₀.₆Sc₀.₄O₁.₅ on 4H-SiC", "family": "amorphous insulators on GaN and silicon carbide", "design": {"channel": "4H-SiC", "host": "Al", "guest": "Sc", "share": 0.4, "nitrogen": 0}, "what": "one periodic stack of amorphous Al₀.₆Sc₀.₄O₁.₅ and 4H-SiC(0001), with two interfaces", "formula": "Al25Sc17C120H24O75Si120", "method": "Quenched from the melt with the learned potential PET-MAD, and partly relaxed in r²SCAN with the channel's inner planes held. The barriers use this stack's line-up, HSE06 edges for the channel, and dielectric-dependent PBE0 edges for the vibrating glass. The channel is two mirrored halves, whose backs are capped with hydrogen and face each other across a gap.", "check_against_measurements": {"summary": "Barriers for holes were compared with 18 photoemission values from three groups, mostly of simple oxides on GaN. A change of insulator within one group's values was 0.63 eV off, against 1.03 eV for predicting no change, but among the metal oxides alone it was hardly better than predicting no change. Barriers for electrons failed the same check (1.6 eV off, no better than no change), and oxynitrides, the interface's own dipole and the other properties are unchecked.", "properties": {"barrier for holes": {"bar": "missed, with an error in a change of 0.63 eV, where 0.5 was allowed and predicting no change gives 1.03", "least_change_taken_as_resolved": "0.65 eV"}}, "failed": {"barrier for electrons": "an error in a change of 1.63 eV, against a bar of 0.50 and 1.60 for predicting no change"}}, "known_limit": "Against 12 measured cases on GaN and SiC, ten of this method's conduction edges were within about 0.8 eV, as often high as low. MgO's was about 3 eV too low, and that of an oxide of Al and Ti 1.5 eV too high. So a change in the barrier for electrons between insulators was no better than predicting none.", "caveats": ["By our own rule, a cell is partly crystallised if its cations' strongest Bragg peak is over half a perfect crystal's. Glassy ones have 0.15 to 0.4 of it, and some lie between.", "The hybrid's gaps of these glasses can miss those of real films by about 2 eV either way. Silica's is 9.9 eV against a measured 8.9 (Afanas'ev and Stesmans, 2000), and MgO's barriers on GaN are 2.3 eV for holes and 0.1 for electrons, against a measured 1.2 and 2.8 (Supardan and colleagues, 2019)."], "against_photoemission": "This very pair wasn't compared. In the check's Al₂O₃ on 4H-SiC, the insulator's conduction edge over the channel's valence edge is 0.82 eV below one group's measured value, and the barrier for holes is 0.71 eV above one group's measured value. This design may miss by another amount.", "quench_ps": 14.1, "partly_crystallised": false, "strongest_bragg_peak_of_the_cations": 0.29, "barriers_ev": {"electrons": 0.822, "holes": 2.554}, "r2scan_gap_at_one_k_point_ev": 2.314, "largest_force_left_ev_angstrom": 0.038, "structure_from_learned_potential": {"lattice_angstrom": [[9.228, 5.328, 0.0], [-9.228, 5.328, 0.0], [0.0, 0.0, 44.324]], "sites_fractional": [["Si", 0.9994, 0.507, 0.6179], ["Si", 0.162, 0.8322, 0.6186], ["Si", 0.001, 0.0052, 0.6198], ["Si", 0.1705, 0.3375, 0.6181], ["Si", 0.3379, 0.6742, 0.619], ["Si", 0.3306, 0.1658, 0.6182], ["Si", 0.4985, 0.5028, 0.6176], ["Si", 0.672, 0.8364, 0.619], ["Si", 0.5005, 0.0094, 0.6189], ["Si", 0.6703, 0.339, 0.6185], ["Si", 0.8303, 0.6681, 0.6171], ["Si", 0.8334, 0.1708, 0.6184], ["C", 0.1679, 0.6693, 0.6042], ["C", 0.3306, 0.9999, 0.6044], ["C", 0.1668, 0.1692, 0.6042], ["C", 0.3329, 0.5041, 0.604], ["C", 0.5057, 0.8418, 0.6055], ["C", 0.4996, 0.3335, 0.6051], ["C", 0.6656, 0.6695, 0.6031], ["C", 0.8357, 0.0047, 0.6049], ["C", 0.6685, 0.1719, 0.604], ["C", 0.8335, 0.5036, 0.6033], ["C", 0.9979, 0.8374, 0.6047], ["C", 0.0017, 0.338, 0.6053], ["Si", 0.1669, 0.667, 0.5616], ["Si", 0.3328, 0.9996, 0.5616], ["Si", 0.1666, 0.1668, 0.5615], ["Si", 0.3331, 0.5008, 0.5616], ["Si", 0.5013, 0.8351, 0.5621], ["Si", 0.5, 0.3331, 0.5619], ["Si", 0.6664, 0.6674, 0.5612], ["Si", 0.8336, 0.0005, 0.5618], ["Si", 0.6668, 0.1674, 0.5615], ["Si", 0.8332, 0.5004, 0.5611], ["Si", 0.9996, 0.8345, 0.5618], ["Si", 0.0005, 0.3343, 0.5618], ["C", 0.1667, 0.5, 0.5474], ["C", 0.3333, 0.8333, 0.5474], ["C", 0.1667, 1.0, 0.5474], ["C", 0.3333, 0.3333, 0.5474], ["C", 0.5, 0.6667, 0.5474], ["C", 0.5, 0.1667, 0.5474], ["C", 0.6667, 0.5, 0.5474], ["C", 0.8333, 0.8333, 0.5474], ["C", 0.6667, 1.0, 0.5474], ["C", 0.8333, 0.3333, 0.5474], ["C", 0.0, 0.6667, 0.5474], ["C", 0.0, 0.1667, 0.5474], ["Si", 0.1667, 0.5, 0.5047], ["Si", 0.3333, 0.8333, 0.5047], ["Si", 0.1667, 1.0, 0.5047], ["Si", 0.3333, 0.3333, 0.5047], ["Si", 0.5, 0.6667, 0.5047], ["Si", 0.5, 0.1667, 0.5047], ["Si", 0.6667, 0.5, 0.5047], ["Si", 0.8333, 0.8333, 0.5047], ["Si", 0.6667, 1.0, 0.5047], ["Si", 0.8333, 0.3333, 0.5047], ["Si", 0.0, 0.6667, 0.5047], ["Si", 0.0, 0.1667, 0.5047], ["C", 0.1667, 0.6667, 0.4904], ["C", 0.3333, 0.0, 0.4904], ["C", 0.1667, 0.1667, 0.4904], ["C", 0.3333, 0.5, 0.4904], ["C", 0.5, 0.8333, 0.4904], ["C", 0.5, 0.3333, 0.4904], ["C", 0.6667, 0.6667, 0.4904], ["C", 0.8333, 0.0, 0.4904], ["C", 0.6667, 0.1667, 0.4904], ["C", 0.8333, 0.5, 0.4904], ["C", 0.0, 0.8333, 0.4904], ["C", 0.0, 0.3333, 0.4904], ["Si", 0.1667, 0.6667, 0.4478], ["Si", 0.3333, 0.0, 0.4478], ["Si", 0.1667, 0.1667, 0.4478], ["Si", 0.3333, 0.5, 0.4478], ["Si", 0.5, 0.8333, 0.4478], ["Si", 0.5, 0.3333, 0.4478], ["Si", 0.6667, 0.6667, 0.4478], ["Si", 0.8333, 0.0, 0.4478], ["Si", 0.6667, 0.1667, 0.4478], ["Si", 0.8333, 0.5, 0.4478], ["Si", 0.0, 0.8333, 0.4478], ["Si", 0.0, 0.3333, 0.4478], ["C", 1.0, 0.5, 0.4338], ["C", 0.1667, 0.8333, 0.4338], ["C", 0.0, 0.0, 0.4338], ["C", 0.1667, 0.3333, 0.4338], ["C", 0.3333, 0.6667, 0.4338], ["C", 0.3333, 0.1667, 0.4338], ["C", 0.5, 0.5, 0.4338], ["C", 0.6667, 0.8333, 0.4338], ["C", 0.5, 1.0, 0.4338], ["C", 0.6667, 0.3333, 0.4338], ["C", 0.8333, 0.6667, 0.4338], ["C", 0.8333, 0.1667, 0.4338], ["Si", 1.0, 0.5, 0.3911], ["Si", 0.1667, 0.8333, 0.3911], ["Si", 0.0, 0.0, 0.3911], ["Si", 0.1667, 0.3333, 0.3911], ["Si", 0.3333, 0.6667, 0.3911], ["Si", 0.3333, 0.1667, 0.3911], ["Si", 0.5, 0.5, 0.3911], ["Si", 0.6667, 0.8333, 0.3911], ["Si", 0.5, 1.0, 0.3911], ["Si", 0.6667, 0.3333, 0.3911], ["Si", 0.8333, 0.6667, 0.3911], ["Si", 0.8333, 0.1667, 0.3911], ["C", 0.1667, 0.6667, 0.3768], ["C", 0.3333, 0.0, 0.3768], ["C", 0.1667, 0.1667, 0.3768], ["C", 0.3333, 0.5, 0.3768], ["C", 0.5, 0.8333, 0.3768], ["C", 0.5, 0.3333, 0.3768], ["C", 0.6667, 0.6667, 0.3768], ["C", 0.8333, 0.0, 0.3768], ["C", 0.6667, 0.1667, 0.3768], ["C", 0.8333, 0.5, 0.3768], ["C", 0.0, 0.8333, 0.3768], ["C", 0.0, 0.3333, 0.3768], ["H", 0.1667, 0.6667, 0.3527], ["H", 0.3333, 0.0, 0.3527], ["H", 0.1667, 0.1667, 0.3527], ["H", 0.3333, 0.5, 0.3527], ["H", 0.5, 0.8333, 0.3527], ["H", 0.5, 0.3333, 0.3527], ["H", 0.6667, 0.6667, 0.3527], ["H", 0.8333, 0.0, 0.3527], ["H", 0.6667, 0.1667, 0.3527], ["H", 0.8333, 0.5, 0.3527], ["H", 0.0, 0.8333, 0.3527], ["H", 0.0, 0.3333, 0.3527], ["Si", 0.0022, 0.4997, 0.0005], ["Si", 0.1668, 0.8307, 0.0003], ["Si", 0.9989, 0.9971, 0.0006], ["Si", 0.1697, 0.334, 0.0005], ["Si", 0.3379, 0.6663, 0.0001], ["Si", 0.3314, 0.1619, 0.9986], ["Si", 0.5061, 0.4972, 0.9981], ["Si", 0.667, 0.8325, 0.0008], ["Si", 0.4997, 0.9981, 0.9999], ["Si", 0.6681, 0.3324, 0.9992], ["Si", 0.834, 0.6643, 0.0014], ["Si", 0.8347, 0.1674, 0.9996], ["C", 0.1699, 0.6653, 0.014], ["C", 0.333, 0.9974, 0.014], ["C", 0.1661, 0.1651, 0.0139], ["C", 0.3383, 0.4997, 0.0132], ["C", 0.5012, 0.8324, 0.0147], ["C", 0.4999, 0.3293, 0.0133], ["C", 0.6682, 0.6663, 0.0143], ["C", 0.8334, 0.9999, 0.0141], ["C", 0.6675, 0.1662, 0.0134], ["C", 0.8347, 0.4983, 0.0145], ["C", 0.0005, 0.8319, 0.0146], ["C", 0.0016, 0.3333, 0.0143], ["Si", 0.1676, 0.6666, 0.0568], ["Si", 0.3334, 0.9999, 0.0565], ["Si", 0.1667, 0.1664, 0.0566], ["Si", 0.3346, 0.5, 0.0564], ["Si", 0.5, 0.8331, 0.057], ["Si", 0.4999, 0.3326, 0.0562], ["Si", 0.6666, 0.6664, 0.0568], ["Si", 0.8332, 0.0001, 0.0568], ["Si", 0.6667, 0.1668, 0.0564], ["Si", 0.8334, 0.4995, 0.057], ["Si", 0.0002, 0.8333, 0.057], ["Si", 0.0, 0.3332, 0.0568], ["C", 0.1667, 0.5, 0.0709], ["C", 0.3333, 0.8333, 0.0709], ["C", 0.1667, 1.0, 0.0709], ["C", 0.3333, 0.3333, 0.0709], ["C", 0.5, 0.6667, 0.0709], ["C", 0.5, 0.1667, 0.0709], ["C", 0.6667, 0.5, 0.0709], ["C", 0.8333, 0.8333, 0.0709], ["C", 0.6667, 1.0, 0.0709], ["C", 0.8333, 0.3333, 0.0709], ["C", 0.0, 0.6667, 0.0709], ["C", 0.0, 0.1667, 0.0709], ["Si", 0.1667, 0.5, 0.1136], ["Si", 0.3333, 0.8333, 0.1136], ["Si", 0.1667, 1.0, 0.1136], ["Si", 0.3333, 0.3333, 0.1136], ["Si", 0.5, 0.6667, 0.1136], ["Si", 0.5, 0.1667, 0.1136], ["Si", 0.6667, 0.5, 0.1136], ["Si", 0.8333, 0.8333, 0.1136], ["Si", 0.6667, 1.0, 0.1136], ["Si", 0.8333, 0.3333, 0.1136], ["Si", 0.0, 0.6667, 0.1136], ["Si", 0.0, 0.1667, 0.1136], ["C", 0.1667, 0.6667, 0.1278], ["C", 0.3333, 0.0, 0.1278], ["C", 0.1667, 0.1667, 0.1278], ["C", 0.3333, 0.5, 0.1278], ["C", 0.5, 0.8333, 0.1278], ["C", 0.5, 0.3333, 0.1278], ["C", 0.6667, 0.6667, 0.1278], ["C", 0.8333, 0.0, 0.1278], ["C", 0.6667, 0.1667, 0.1278], ["C", 0.8333, 0.5, 0.1278], ["C", 0.0, 0.8333, 0.1278], ["C", 0.0, 0.3333, 0.1278], ["Si", 0.1667, 0.6667, 0.1704], ["Si", 0.3333, 0.0, 0.1704], ["Si", 0.1667, 0.1667, 0.1704], ["Si", 0.3333, 0.5, 0.1704], ["Si", 0.5, 0.8333, 0.1704], ["Si", 0.5, 0.3333, 0.1704], ["Si", 0.6667, 0.6667, 0.1704], ["Si", 0.8333, 0.0, 0.1704], ["Si", 0.6667, 0.1667, 0.1704], ["Si", 0.8333, 0.5, 0.1704], ["Si", 0.0, 0.8333, 0.1704], ["Si", 0.0, 0.3333, 0.1704], ["C", 1.0, 0.5, 0.1845], ["C", 0.1667, 0.8333, 0.1845], ["C", 0.0, 0.0, 0.1845], ["C", 0.1667, 0.3333, 0.1845], ["C", 0.3333, 0.6667, 0.1845], ["C", 0.3333, 0.1667, 0.1845], ["C", 0.5, 0.5, 0.1845], ["C", 0.6667, 0.8333, 0.1845], ["C", 0.5, 1.0, 0.1845], ["C", 0.6667, 0.3333, 0.1845], ["C", 0.8333, 0.6667, 0.1845], ["C", 0.8333, 0.1667, 0.1845], ["Si", 1.0, 0.5, 0.2272], ["Si", 0.1667, 0.8333, 0.2272], ["Si", 0.0, 0.0, 0.2272], ["Si", 0.1667, 0.3333, 0.2272], ["Si", 0.3333, 0.6667, 0.2272], ["Si", 0.3333, 0.1667, 0.2272], ["Si", 0.5, 0.5, 0.2272], ["Si", 0.6667, 0.8333, 0.2272], ["Si", 0.5, 1.0, 0.2272], ["Si", 0.6667, 0.3333, 0.2272], ["Si", 0.8333, 0.6667, 0.2272], ["Si", 0.8333, 0.1667, 0.2272], ["C", 0.1667, 0.6667, 0.2415], ["C", 0.3333, 0.0, 0.2415], ["C", 0.1667, 0.1667, 0.2415], ["C", 0.3333, 0.5, 0.2415], ["C", 0.5, 0.8333, 0.2415], ["C", 0.5, 0.3333, 0.2415], ["C", 0.6667, 0.6667, 0.2415], ["C", 0.8333, 0.0, 0.2415], ["C", 0.6667, 0.1667, 0.2415], ["C", 0.8333, 0.5, 0.2415], ["C", 0.0, 0.8333, 0.2415], ["C", 0.0, 0.3333, 0.2415], ["H", 0.1667, 0.6667, 0.2656], ["H", 0.3333, 0.0, 0.2656], ["H", 0.1667, 0.1667, 0.2656], ["H", 0.3333, 0.5, 0.2656], ["H", 0.5, 0.8333, 0.2656], ["H", 0.5, 0.3333, 0.2656], ["H", 0.6667, 0.6667, 0.2656], ["H", 0.8333, 0.0, 0.2656], ["H", 0.6667, 0.1667, 0.2656], ["H", 0.8333, 0.5, 0.2656], ["H", 0.0, 0.8333, 0.2656], ["H", 0.0, 0.3333, 0.2656], ["O", 0.0119, 0.3331, 0.9149], ["O", 0.8421, 0.3535, 0.701], ["O", 0.5022, 0.371, 0.7453], ["Sc", 0.5197, 0.8182, 0.8291], ["Al", 0.6805, 0.0036, 0.892], ["Sc", 0.2718, 0.7856, 0.8838], ["O", 0.4037, 0.5664, 0.7642], ["O", 0.7592, 0.5138, 0.8514], ["Al", 0.8204, 0.5158, 0.6805], ["O", 0.9879, 0.5135, 0.6553], ["O", 0.1539, 0.6575, 0.916], ["O", 0.1194, 0.108, 0.9085], ["Al", 0.4448, 0.7487, 0.7702], ["Al", 0.5695, 0.4114, 0.8368], ["O", 0.1886, 0.4256, 0.8106], ["O", 0.3538, 0.6743, 0.9622], ["O", 0.5049, 0.0489, 0.6553], ["Sc", 0.1471, 0.7658, 0.8024], ["O", 0.9981, 0.542, 0.8068], ["O", 0.3121, 0.1404, 0.9625], ["O", 0.5201, 0.8596, 0.9073], ["O", 0.6168, 0.8101, 0.7892], ["O", 0.5016, 0.512, 0.6535], ["O", 0.8331, 0.6574, 0.9639], ["Al", 0.645, 0.6457, 0.6738], ["O", 0.1811, 0.5892, 0.7017], ["O", 0.3298, 0.9921, 0.8995], ["Al", 0.164, 0.1709, 0.6775], ["Al", 0.8391, 0.5485, 0.8144], ["Al", 0.923, 0.6686, 0.7442], ["O", 0.6908, 0.3454, 0.656], ["O", 0.0065, 0.0252, 0.6576], ["O", 0.2087, 0.9907, 0.8169], ["Sc", 0.1933, 0.9924, 0.9323], ["O", 0.1687, 0.3406, 0.9634], ["O", 0.8453, 0.1777, 0.9626], ["Al", 0.1358, 0.7281, 0.6884], ["Al", 0.014, 0.3922, 0.7994], ["Al", 0.3646, 0.1583, 0.8126], ["O", 0.3623, 0.791, 0.8002], ["O", 0.6844, 0.3466, 0.9621], ["O", 0.8097, 0.649, 0.6538], ["Al", 0.8448, 0.3461, 0.7408], ["Sc", 0.8173, 0.8154, 0.9351], ["Al", 0.01, 0.6605, 0.9403], ["O", 0.8095, 0.4786, 0.7542], ["O", 0.6591, 0.4231, 0.8013], ["O", 0.6976, 0.8308, 0.6563], ["O", 0.9941, 0.801, 0.9184], ["O", 0.2508, 0.1226, 0.7087], ["O", 0.4774, 0.8659, 0.7407], ["O", 0.5183, 0.1554, 0.7069], ["O", 0.8476, 0.517, 0.9181], ["Sc", 0.5929, 0.5782, 0.7353], ["Sc", 0.8302, 0.3225, 0.9308], ["O", 0.8665, 0.2492, 0.8155], ["O", 0.3042, 0.8784, 0.6996], ["Al", 0.5673, 0.0505, 0.7312], ["O", 0.6734, 0.6389, 0.9137], ["O", 0.9168, 0.8545, 0.8657], ["O", 0.8254, 0.1715, 0.6559], ["O", 0.3085, 0.1508, 0.6557], ["Sc", 0.0044, 0.931, 0.8249], ["Sc", 0.9165, 0.6711, 0.8784], ["O", 0.1715, 0.328, 0.6558], ["Al", 0.613, 0.3227, 0.7673], ["Sc", 0.2988, 0.4757, 0.8544], ["Sc", 0.3985, 0.743, 0.6977], ["Al", 0.6736, 0.1881, 0.6779], ["O", 0.1072, 0.7358, 0.8573], ["O", 0.1483, 0.8173, 0.9636], ["O", 0.5016, 0.5088, 0.8582], ["O", 0.2173, 0.2443, 0.7621], ["Sc", 0.1949, 0.503, 0.932], ["Sc", 0.5043, 0.1818, 0.8902], ["Sc", 0.0138, 0.169, 0.7478], ["O", 0.0067, 0.5082, 0.9632], ["O", 0.6856, 0.5408, 0.7005], ["O", 0.8344, 0.9985, 0.9078], ["Al", 0.7842, 0.872, 0.7692], ["O", 0.6798, 0.2011, 0.7552], ["O", 0.5571, 0.6915, 0.7044], ["O", 0.0913, 0.7618, 0.7614], ["O", 0.0374, 0.2028, 0.703], ["O", 0.9911, 0.3412, 0.7588], ["O", 0.843, 0.9821, 0.7362], ["O", 0.4984, 0.9821, 0.9635], ["O", 0.9864, 0.9885, 0.9632], ["Al", 0.3423, 0.2015, 0.7433], ["O", 0.6596, 0.8332, 0.9629], ["O", 0.536, 0.363, 0.9098], ["O", 0.3283, 0.4844, 0.9013], ["O", 0.3516, 0.6914, 0.6549], ["O", 0.5321, 0.4977, 0.9623], ["Al", 0.5048, 0.5059, 0.8987], ["O", 0.3637, 0.6837, 0.856], ["Sc", 0.0523, 0.3989, 0.683], ["Al", 0.6729, 0.4888, 0.9393], ["Al", 0.8564, 0.0961, 0.8279], ["O", 0.0052, 0.1182, 0.8493], ["O", 0.6918, 0.9856, 0.8508], ["Al", 0.5046, 0.8383, 0.9464], ["Sc", 0.8278, 0.0078, 0.6878], ["O", 0.6781, 0.0492, 0.7015], ["O", 0.7895, 0.7214, 0.754], ["O", 0.9638, 0.6597, 0.705], ["O", 0.1471, 0.8239, 0.6548], ["O", 0.898, 0.0062, 0.7962], ["O", 0.3828, 0.3392, 0.8133], ["Al", 0.3072, 0.4029, 0.7854], ["Al", 0.9786, 0.023, 0.8827], ["O", 0.922, 0.7367, 0.8092], ["Sc", 0.0153, 0.1735, 0.9382], ["Al", 0.3603, 0.0531, 0.6841], ["O", 0.6834, 0.1679, 0.9002], ["O", 0.4846, 0.2174, 0.8455], ["O", 0.4247, 0.154, 0.7751]]}, "structure_after_r2scan": {"lattice_angstrom": [[9.228, 5.328, 0.0], [-9.228, 5.328, 0.0], [0.0, 0.0, 44.324]], "sites_fractional": [["Si", 0.9993, 0.5061, 0.6179], ["Si", 0.1619, 0.8312, 0.6185], ["Si", 0.0001, 0.003, 0.6195], ["Si", 0.17, 0.3353, 0.6182], ["Si", 0.3364, 0.6721, 0.6188], ["Si", 0.3302, 0.164, 0.6181], ["Si", 0.4975, 0.5009, 0.6176], ["Si", 0.6706, 0.8338, 0.619], ["Si", 0.4996, 0.0066, 0.6186], ["Si", 0.669, 0.3366, 0.6184], ["Si", 0.8292, 0.6657, 0.6171], ["Si", 0.8323, 0.1685, 0.6184], ["C", 0.1672, 0.6682, 0.6041], ["C", 0.3303, 0.9985, 0.6042], ["C", 0.1663, 0.1676, 0.6042], ["C", 0.3321, 0.5023, 0.604], ["C", 0.5045, 0.8394, 0.6055], ["C", 0.499, 0.3321, 0.6051], ["C", 0.665, 0.6676, 0.6031], ["C", 0.8344, 0.0027, 0.6049], ["C", 0.6676, 0.1698, 0.604], ["C", 0.833, 0.5017, 0.6033], ["C", 0.9971, 0.8353, 0.6048], ["C", 0.001, 0.3365, 0.6056], ["Si", 0.1668, 0.6667, 0.5616], ["Si", 0.3327, 0.9994, 0.5616], ["Si", 0.1665, 0.1665, 0.5615], ["Si", 0.3328, 0.5004, 0.5616], ["Si", 0.5012, 0.8346, 0.5621], ["Si", 0.4998, 0.3327, 0.5619], ["Si", 0.6663, 0.6671, 0.5612], ["Si", 0.8334, 0.0001, 0.5619], ["Si", 0.6668, 0.1671, 0.5615], ["Si", 0.8331, 0.5001, 0.5612], ["Si", 0.9993, 0.834, 0.5618], ["Si", 0.0004, 0.3341, 0.5619], ["C", 0.1667, 0.5, 0.5474], ["C", 0.3333, 0.8333, 0.5474], ["C", 0.1667, 1.0, 0.5474], ["C", 0.3333, 0.3333, 0.5474], ["C", 0.5, 0.6667, 0.5474], ["C", 0.5, 0.1667, 0.5474], ["C", 0.6667, 0.5, 0.5474], ["C", 0.8333, 0.8333, 0.5474], ["C", 0.6667, 1.0, 0.5474], ["C", 0.8333, 0.3333, 0.5474], ["C", 0.0, 0.6667, 0.5474], ["C", 0.0, 0.1667, 0.5474], ["Si", 0.1667, 0.5, 0.5047], ["Si", 0.3333, 0.8333, 0.5047], ["Si", 0.1667, 1.0, 0.5047], ["Si", 0.3333, 0.3333, 0.5047], ["Si", 0.5, 0.6667, 0.5047], ["Si", 0.5, 0.1667, 0.5047], ["Si", 0.6667, 0.5, 0.5047], ["Si", 0.8333, 0.8333, 0.5047], ["Si", 0.6667, 1.0, 0.5047], ["Si", 0.8333, 0.3333, 0.5047], ["Si", 0.0, 0.6667, 0.5047], ["Si", 0.0, 0.1667, 0.5047], ["C", 0.1667, 0.6667, 0.4904], ["C", 0.3333, 0.0, 0.4904], ["C", 0.1667, 0.1667, 0.4904], ["C", 0.3333, 0.5, 0.4904], ["C", 0.5, 0.8333, 0.4904], ["C", 0.5, 0.3333, 0.4904], ["C", 0.6667, 0.6667, 0.4904], ["C", 0.8333, 0.0, 0.4904], ["C", 0.6667, 0.1667, 0.4904], ["C", 0.8333, 0.5, 0.4904], ["C", 0.0, 0.8333, 0.4904], ["C", 0.0, 0.3333, 0.4904], ["Si", 0.1667, 0.6667, 0.4478], ["Si", 0.3333, 0.0, 0.4478], ["Si", 0.1667, 0.1667, 0.4478], ["Si", 0.3333, 0.5, 0.4478], ["Si", 0.5, 0.8333, 0.4478], ["Si", 0.5, 0.3333, 0.4478], ["Si", 0.6667, 0.6667, 0.4478], ["Si", 0.8333, 0.0, 0.4478], ["Si", 0.6667, 0.1667, 0.4478], ["Si", 0.8333, 0.5, 0.4478], ["Si", 0.0, 0.8333, 0.4478], ["Si", 0.0, 0.3333, 0.4478], ["C", 1.0, 0.5, 0.4338], ["C", 0.1667, 0.8333, 0.4338], ["C", 0.0, 0.0, 0.4338], ["C", 0.1667, 0.3333, 0.4338], ["C", 0.3333, 0.6667, 0.4338], ["C", 0.3333, 0.1667, 0.4338], ["C", 0.5, 0.5, 0.4338], ["C", 0.6667, 0.8333, 0.4338], ["C", 0.5, 1.0, 0.4338], ["C", 0.6667, 0.3333, 0.4338], ["C", 0.8333, 0.6667, 0.4338], ["C", 0.8333, 0.1667, 0.4338], ["Si", 1.0, 0.5, 0.3911], ["Si", 0.1667, 0.8333, 0.3911], ["Si", 0.0, 0.0, 0.3911], ["Si", 0.1667, 0.3333, 0.3911], ["Si", 0.3333, 0.6667, 0.3911], ["Si", 0.3333, 0.1667, 0.3911], ["Si", 0.5, 0.5, 0.3911], ["Si", 0.6667, 0.8333, 0.3911], ["Si", 0.5, 1.0, 0.3911], ["Si", 0.6667, 0.3333, 0.3911], ["Si", 0.8333, 0.6667, 0.3911], ["Si", 0.8333, 0.1667, 0.3911], ["C", 0.1667, 0.6667, 0.3768], ["C", 0.3333, 0.0, 0.3768], ["C", 0.1667, 0.1667, 0.3768], ["C", 0.3333, 0.5, 0.3768], ["C", 0.5, 0.8333, 0.3768], ["C", 0.5, 0.3333, 0.3768], ["C", 0.6667, 0.6667, 0.3768], ["C", 0.8333, 0.0, 0.3768], ["C", 0.6667, 0.1667, 0.3768], ["C", 0.8333, 0.5, 0.3768], ["C", 0.0, 0.8333, 0.3768], ["C", 0.0, 0.3333, 0.3768], ["H", 0.1667, 0.6667, 0.3527], ["H", 0.3333, 0.0, 0.3527], ["H", 0.1667, 0.1667, 0.3527], ["H", 0.3333, 0.5, 0.3527], ["H", 0.5, 0.8333, 0.3527], ["H", 0.5, 0.3333, 0.3527], ["H", 0.6667, 0.6667, 0.3527], ["H", 0.8333, 0.0, 0.3527], ["H", 0.6667, 0.1667, 0.3527], ["H", 0.8333, 0.5, 0.3527], ["H", 0.0, 0.8333, 0.3527], ["H", 0.0, 0.3333, 0.3527], ["Si", 0.0005, 0.4984, 0.0006], ["Si", 0.1651, 0.8294, 0.0002], ["Si", 0.9976, 0.996, 0.0005], ["Si", 0.168, 0.3328, 0.0004], ["Si", 0.336, 0.6651, 0.0001], ["Si", 0.33, 0.1607, 0.9984], ["Si", 0.5043, 0.4959, 0.9981], ["Si", 0.6654, 0.8313, 0.0008], ["Si", 0.4985, 0.997, 0.9996], ["Si", 0.6663, 0.3311, 0.9993], ["Si", 0.8325, 0.6631, 0.0015], ["Si", 0.8332, 0.1661, 0.9996], ["C", 0.1683, 0.6643, 0.014], ["C", 0.332, 0.9964, 0.0138], ["C", 0.1651, 0.1643, 0.0136], ["C", 0.3368, 0.4986, 0.0131], ["C", 0.4999, 0.8313, 0.0146], ["C", 0.4984, 0.3282, 0.0132], ["C", 0.6668, 0.6653, 0.0141], ["C", 0.8322, 0.9987, 0.0139], ["C", 0.6661, 0.165, 0.0133], ["C", 0.8332, 0.4973, 0.0145], ["C", 0.9993, 0.8309, 0.0145], ["C", 0.0003, 0.3322, 0.0142], ["Si", 0.1672, 0.6663, 0.0567], ["Si", 0.3332, 0.9995, 0.0564], ["Si", 0.1664, 0.1662, 0.0565], ["Si", 0.3344, 0.4997, 0.0563], ["Si", 0.4997, 0.8328, 0.0569], ["Si", 0.4994, 0.332, 0.0561], ["Si", 0.6664, 0.6663, 0.0567], ["Si", 0.833, 0.9999, 0.0567], ["Si", 0.6663, 0.1665, 0.0563], ["Si", 0.8331, 0.4992, 0.0569], ["Si", 0.9999, 0.8331, 0.057], ["Si", 0.9998, 0.3331, 0.0567], ["C", 0.1667, 0.5, 0.0709], ["C", 0.3333, 0.8333, 0.0709], ["C", 0.1667, 1.0, 0.0709], ["C", 0.3333, 0.3333, 0.0709], ["C", 0.5, 0.6667, 0.0709], ["C", 0.5, 0.1667, 0.0709], ["C", 0.6667, 0.5, 0.0709], ["C", 0.8333, 0.8333, 0.0709], ["C", 0.6667, 1.0, 0.0709], ["C", 0.8333, 0.3333, 0.0709], ["C", 0.0, 0.6667, 0.0709], ["C", 0.0, 0.1667, 0.0709], ["Si", 0.1667, 0.5, 0.1136], ["Si", 0.3333, 0.8333, 0.1136], ["Si", 0.1667, 1.0, 0.1136], ["Si", 0.3333, 0.3333, 0.1136], ["Si", 0.5, 0.6667, 0.1136], ["Si", 0.5, 0.1667, 0.1136], ["Si", 0.6667, 0.5, 0.1136], ["Si", 0.8333, 0.8333, 0.1136], ["Si", 0.6667, 1.0, 0.1136], ["Si", 0.8333, 0.3333, 0.1136], ["Si", 0.0, 0.6667, 0.1136], ["Si", 0.0, 0.1667, 0.1136], ["C", 0.1667, 0.6667, 0.1278], ["C", 0.3333, 0.0, 0.1278], ["C", 0.1667, 0.1667, 0.1278], ["C", 0.3333, 0.5, 0.1278], ["C", 0.5, 0.8333, 0.1278], ["C", 0.5, 0.3333, 0.1278], ["C", 0.6667, 0.6667, 0.1278], ["C", 0.8333, 0.0, 0.1278], ["C", 0.6667, 0.1667, 0.1278], ["C", 0.8333, 0.5, 0.1278], ["C", 0.0, 0.8333, 0.1278], ["C", 0.0, 0.3333, 0.1278], ["Si", 0.1667, 0.6667, 0.1704], ["Si", 0.3333, 0.0, 0.1704], ["Si", 0.1667, 0.1667, 0.1704], ["Si", 0.3333, 0.5, 0.1704], ["Si", 0.5, 0.8333, 0.1704], ["Si", 0.5, 0.3333, 0.1704], ["Si", 0.6667, 0.6667, 0.1704], ["Si", 0.8333, 0.0, 0.1704], ["Si", 0.6667, 0.1667, 0.1704], ["Si", 0.8333, 0.5, 0.1704], ["Si", 0.0, 0.8333, 0.1704], ["Si", 0.0, 0.3333, 0.1704], ["C", 1.0, 0.5, 0.1845], ["C", 0.1667, 0.8333, 0.1845], ["C", 0.0, 0.0, 0.1845], ["C", 0.1667, 0.3333, 0.1845], ["C", 0.3333, 0.6667, 0.1845], ["C", 0.3333, 0.1667, 0.1845], ["C", 0.5, 0.5, 0.1845], ["C", 0.6667, 0.8333, 0.1845], ["C", 0.5, 1.0, 0.1845], ["C", 0.6667, 0.3333, 0.1845], ["C", 0.8333, 0.6667, 0.1845], ["C", 0.8333, 0.1667, 0.1845], ["Si", 1.0, 0.5, 0.2272], ["Si", 0.1667, 0.8333, 0.2272], ["Si", 0.0, 0.0, 0.2272], ["Si", 0.1667, 0.3333, 0.2272], ["Si", 0.3333, 0.6667, 0.2272], ["Si", 0.3333, 0.1667, 0.2272], ["Si", 0.5, 0.5, 0.2272], ["Si", 0.6667, 0.8333, 0.2272], ["Si", 0.5, 1.0, 0.2272], ["Si", 0.6667, 0.3333, 0.2272], ["Si", 0.8333, 0.6667, 0.2272], ["Si", 0.8333, 0.1667, 0.2272], ["C", 0.1667, 0.6667, 0.2415], ["C", 0.3333, 0.0, 0.2415], ["C", 0.1667, 0.1667, 0.2415], ["C", 0.3333, 0.5, 0.2415], ["C", 0.5, 0.8333, 0.2415], ["C", 0.5, 0.3333, 0.2415], ["C", 0.6667, 0.6667, 0.2415], ["C", 0.8333, 0.0, 0.2415], ["C", 0.6667, 0.1667, 0.2415], ["C", 0.8333, 0.5, 0.2415], ["C", 0.0, 0.8333, 0.2415], ["C", 0.0, 0.3333, 0.2415], ["H", 0.1667, 0.6667, 0.2656], ["H", 0.3333, 0.0, 0.2656], ["H", 0.1667, 0.1667, 0.2656], ["H", 0.3333, 0.5, 0.2656], ["H", 0.5, 0.8333, 0.2656], ["H", 0.5, 0.3333, 0.2656], ["H", 0.6667, 0.6667, 0.2656], ["H", 0.8333, 0.0, 0.2656], ["H", 0.6667, 0.1667, 0.2656], ["H", 0.8333, 0.5, 0.2656], ["H", 0.0, 0.8333, 0.2656], ["H", 0.0, 0.3333, 0.2656], ["O", 0.0081, 0.3315, 0.9148], ["O", 0.8365, 0.3466, 0.7009], ["O", 0.4972, 0.3609, 0.7444], ["Sc", 0.5147, 0.8075, 0.8291], ["Al", 0.676, 0.9987, 0.8919], ["Sc", 0.2658, 0.7823, 0.8836], ["O", 0.3987, 0.5584, 0.7642], ["O", 0.7524, 0.5098, 0.8511], ["Al", 0.8171, 0.5098, 0.6802], ["O", 0.9897, 0.5153, 0.6557], ["O", 0.1479, 0.6539, 0.9158], ["O", 0.1148, 0.1039, 0.9081], ["Al", 0.4411, 0.7413, 0.7701], ["Al", 0.5631, 0.4054, 0.8366], ["O", 0.1816, 0.4171, 0.8104], ["O", 0.3504, 0.6727, 0.9621], ["O", 0.5032, 0.0426, 0.6551], ["Sc", 0.1419, 0.7589, 0.8025], ["O", 0.9917, 0.5346, 0.8067], ["O", 0.3109, 0.1393, 0.9623], ["O", 0.5163, 0.8546, 0.9072], ["O", 0.613, 0.8021, 0.7889], ["O", 0.4985, 0.509, 0.6535], ["O", 0.8313, 0.6551, 0.9637], ["Al", 0.6426, 0.6406, 0.6739], ["O", 0.1751, 0.5755, 0.7018], ["O", 0.3245, 0.9881, 0.8994], ["Al", 0.1622, 0.1647, 0.6773], ["Al", 0.8334, 0.5424, 0.8144], ["Al", 0.919, 0.6609, 0.7438], ["O", 0.6895, 0.3408, 0.6559], ["O", 0.0048, 0.0217, 0.6573], ["O", 0.2039, 0.9836, 0.8166], ["Sc", 0.1885, 0.9895, 0.9327], ["O", 0.1649, 0.3379, 0.9632], ["O", 0.8432, 0.1752, 0.9625], ["Al", 0.1307, 0.7147, 0.6869], ["Al", 0.007, 0.3844, 0.7993], ["Al", 0.3591, 0.1518, 0.8128], ["O", 0.359, 0.7833, 0.8001], ["O", 0.6807, 0.3439, 0.962], ["O", 0.8063, 0.644, 0.6538], ["Al", 0.8387, 0.3385, 0.7406], ["Sc", 0.8135, 0.8122, 0.9355], ["Al", 0.0052, 0.6577, 0.9405], ["O", 0.8042, 0.4713, 0.7538], ["O", 0.6535, 0.4167, 0.8011], ["O", 0.6948, 0.8267, 0.6564], ["O", 0.9896, 0.7979, 0.9181], ["O", 0.2442, 0.1128, 0.7086], ["O", 0.4754, 0.8577, 0.7403], ["O", 0.5109, 0.1439, 0.7065], ["O", 0.8426, 0.5132, 0.9181], ["Sc", 0.5885, 0.5691, 0.7353], ["Sc", 0.8255, 0.3183, 0.9313], ["O", 0.8595, 0.242, 0.8155], ["O", 0.2984, 0.8652, 0.6994], ["Al", 0.5626, 0.0421, 0.7308], ["O", 0.6699, 0.6365, 0.9133], ["O", 0.9114, 0.8489, 0.8656], ["O", 0.8246, 0.1693, 0.656], ["O", 0.3065, 0.1455, 0.6556], ["Sc", 0.9995, 0.9254, 0.8249], ["Sc", 0.9108, 0.6658, 0.8785], ["O", 0.1699, 0.3229, 0.6559], ["Al", 0.6067, 0.314, 0.7673], ["Sc", 0.2911, 0.4705, 0.8547], ["Sc", 0.3916, 0.7309, 0.6978], ["Al", 0.6693, 0.1819, 0.6778], ["O", 0.101, 0.7305, 0.8571], ["O", 0.1447, 0.8146, 0.9634], ["O", 0.495, 0.5045, 0.8578], ["O", 0.2132, 0.2372, 0.7617], ["Sc", 0.1906, 0.5013, 0.9325], ["Sc", 0.4996, 0.1775, 0.8906], ["Sc", 0.0089, 0.1608, 0.7478], ["O", 0.004, 0.5061, 0.963], ["O", 0.683, 0.5352, 0.7003], ["O", 0.8299, 0.9943, 0.9076], ["Al", 0.7802, 0.8639, 0.7688], ["O", 0.6735, 0.1933, 0.7549], ["O", 0.5526, 0.683, 0.7045], ["O", 0.086, 0.755, 0.7614], ["O", 0.0338, 0.1963, 0.7029], ["O", 0.9833, 0.3314, 0.7587], ["O", 0.8414, 0.9725, 0.7355], ["O", 0.4978, 0.9809, 0.9632], ["O", 0.9853, 0.9869, 0.9629], ["Al", 0.3368, 0.1919, 0.7431], ["O", 0.6569, 0.8306, 0.9629], ["O", 0.5322, 0.3608, 0.9095], ["O", 0.3226, 0.4805, 0.901], ["O", 0.3454, 0.6863, 0.6549], ["O", 0.5299, 0.4961, 0.9622], ["Al", 0.5004, 0.5036, 0.8985], ["O", 0.3553, 0.6779, 0.8556], ["Sc", 0.0443, 0.3868, 0.6826], ["Al", 0.6684, 0.4854, 0.9394], ["Al", 0.8499, 0.0889, 0.8277], ["O", 0.9983, 0.1112, 0.8491], ["O", 0.6854, 0.9776, 0.8507], ["Al", 0.5018, 0.8357, 0.9465], ["Sc", 0.8264, 0.003, 0.6876], ["O", 0.679, 0.0469, 0.7018], ["O", 0.7852, 0.7131, 0.7538], ["O", 0.9612, 0.6517, 0.7047], ["O", 0.1488, 0.8241, 0.6547], ["O", 0.8928, 0.0002, 0.7957], ["O", 0.3775, 0.332, 0.8131], ["Al", 0.301, 0.3952, 0.7854], ["Al", 0.9734, 0.0172, 0.8826], ["O", 0.9173, 0.7309, 0.8094], ["Sc", 0.0125, 0.1716, 0.9379], ["Al", 0.3529, 0.0396, 0.6835], ["O", 0.6784, 0.1628, 0.9003], ["O", 0.4792, 0.2117, 0.8457], ["O", 0.4195, 0.1467, 0.7752]]}, "definitions": "The barrier for holes is the channel's valence edge less the insulator's, and that for electrons is the insulator's conduction edge less the channel's. By our own rule, the glass's valence edge passes over one filled level for every 20 anions, which in oxides usually puts it 0.2 to 0.7 eV under the highest, and with nitrogen can put it further. Its conduction edge passes over up to as many empty levels that are spread over fewer than ten atoms.", "run_times": ["r²SCAN and HSE06 on the channel's crystal (8 atoms): 8 s on 16 vCPUs (Intel Xeon).", "melt, quench and vibrations of the glass with PET-MAD, 6 runs (120 atoms): 1,468 to 2,858 s each on 4 vCPUs (AMD EPYC, Intel Xeon).", "r²SCAN relaxation of the glass in the DFT code, 6 runs (120 atoms): 139 to 681 s each on 16 vCPUs (AMD EPYC).", "levels of the glass in the DFT code, once with HSE06 and twice with dielectric-dependent PBE0, 6 runs (120 atoms): 236 to 462 s each on 16 vCPUs (AMD EPYC, Intel Xeon).", "melt and quench of the insulator on the channel with PET-MAD, 10 runs (285 atoms): 1,368 to 2,111 s each on 16 vCPUs (AMD EPYC).", "r²SCAN relaxation of the stack in the DFT code, 10 runs (381 atoms): 144 to 505 s each on 16 vCPUs (AMD EPYC, Intel Xeon)."]}